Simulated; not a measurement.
{"series": "Rh(Cp)* → Rh(cyclo[CCHCHCHCH])* + H* (Cp is cyclopentadienyl, C5H5) on RhAl(110)", "what_changes": "the layer that covers the face", "about": "These values are gathered from the members' own records, and the series may have further members that aren't given here. A pair of members is compared in the methods that have both. The methods disagree on it if two put it in opposite orders, each by more than any stated margin, and it's otherwise too close to tell if one is within that margin. Signs are counted likewise. A percentage is null where the mean size is within the margin. Agreement between methods doesn't show that they're right.", "quantities": [{"quantity": "the top above the reactants, in eV", "methods_and_checks": ["Plane-wave PAW DFT. rev-vdW-DF2 made the structures and vibrations, from starts that learned potentials proposed, and r²SCAN+rVV10, optB88-vdW and RPBE are single points on those structures. optB88-vdW is close kin to rev-vdW-DF2, so their agreement shows little. RPBE has no dispersion, so it binds large fragments too weakly, to the slab and to each other. A star marks what is adsorbed. Energies are electronic, with no zero-point energy unless they say so. PET-MAD ran with D3 dispersion. A covered cell keeps its whole layer, and no barrier to getting through that is counted. Against 15 barriers of small molecules on Ru, Rh, Ir and NiAl, derived from measurements (three are those of functionals that match molecular beams, one of them RPBE), the mean absolute error was 0.41 eV (46% of the mean size) in rev-vdW-DF2, 0.50 (55%) in r²SCAN+rVV10, 0.35 (39%) in optB88-vdW and 0.16 (18%) in RPBE. On average rev-vdW-DF2 put the 7 from the gas 0.56 eV (77%) too low, the 5 splittings on the surface 0.29 eV (31%) too low and the 3 recombinations 0.28 eV (22%) too high. In rev-vdW-DF2, 29 differences between them of over 0.2 eV (0.87 on average) were 58% off, and 86% had the right sign. So rev-vdW-DF2 missed our pass mark (0.2 eV and 25%, with differences under 50% off and 85% right in sign). RPBE met it. Trends between faces are barely tested. No measured case had a halogen, a precursor or a large ligand, or was on Mo or a silicide. That check is of clean faces. Among spectators only two values were checked, water's binding among O on Ru and CO's barrier to burning among O on Rh (with 0.44 of a layer, against the measured 0.5), and the mean absolute error was 0.18 eV (20% of the mean size) in rev-vdW-DF2, 0.33 (37%) in r²SCAN+rVV10, 0.18 (21%) in optB88-vdW and 0.27 (30%) in RPBE. These are too few for a pass."], "members": [{"member": "none", "rev-vdW-DF2": 1.34, "r²SCAN+rVV10": 1.36, "optB88-vdW": 1.47, "RPBE": 1.65}, {"member": "Al(CH3)*, 2 in the cell, or 2.0 a nm²", "note": "Its own record lists doubts.", "rev-vdW-DF2": 1.11, "r²SCAN+rVV10": 1.13, "optB88-vdW": 1.24, "RPBE": 1.33}, {"member": "Cl*, 3 in the cell, or 3.0 a nm²", "rev-vdW-DF2": 1.37, "r²SCAN+rVV10": 1.33, "optB88-vdW": 1.53, "RPBE": 1.61}, {"member": "AlCl*, 5 in the cell, or 4.9 a nm²", "note": "Its own record lists doubts.", "rev-vdW-DF2": 1.47, "r²SCAN+rVV10": 1.64, "optB88-vdW": 1.63, "RPBE": 1.95}], "agreement": {"margin": 0.05, "all methods but RPBE": {"on_each_member's_sign": {"agree": 4, "disagree": 0}, "on_each_pair's_order": {"agree": 5, "disagree": 0, "too_close_to_tell": 1}}, "all methods": {"on_each_member's_sign": {"agree": 4, "disagree": 0}, "on_each_pair's_order": {"agree": 5, "disagree": 0, "too_close_to_tell": 1}}, "r²SCAN+rVV10 against rev-vdW-DF2": {"on_each_member's_sign": {"agree": 4, "disagree": 0}, "on_each_pair's_order": {"agree": 5, "disagree": 0, "too_close_to_tell": 1}, "mean_difference": 0.0425, "mean_absolute_difference_as_percent_of_the_mean_size": 4.7, "mean_absolute_difference_in_changes_between_members_as_percent_of_their_mean_size": 56.8}, "optB88-vdW against rev-vdW-DF2": {"on_each_member's_sign": {"agree": 4, "disagree": 0}, "on_each_pair's_order": {"agree": 5, "disagree": 0, "too_close_to_tell": 1}, "mean_difference": 0.145, "mean_absolute_difference_as_percent_of_the_mean_size": 11.0, "mean_absolute_difference_in_changes_between_members_as_percent_of_their_mean_size": 10.8}, "RPBE against rev-vdW-DF2": {"on_each_member's_sign": {"agree": 4, "disagree": 0}, "on_each_pair's_order": {"agree": 5, "disagree": 0, "too_close_to_tell": 1}, "mean_difference": 0.312, "mean_absolute_difference_as_percent_of_the_mean_size": 23.6, "mean_absolute_difference_in_changes_between_members_as_percent_of_their_mean_size": 76.6}}}]}